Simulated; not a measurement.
{"formula": "BaMgTe2", "space_group": "Pnma", "property": "large polarons", "method": {"name": "r²SCAN+rVV10, by Fröhlich's model and Feynman's solution of it, from the band masses, the Born charges and the vibrations at Γ, with the response to a field in r²SCAN", "program": "dft", "known_error": "In our tests on six simple semiconductors and halides, the electrons' coupling lay within 20% of the value that follows from measurements in five (listed by Devreese, arXiv:cond-mat/0004497) and was half of it in CuCl (whose measured phonon we took from memory), and holes, edges of d or f bands and compounds of Pb, Bi or Po weren't tested."}, "notes": ["Spin–orbit coupling is left out. Where an edge is made of the levels of Te, other than s levels, it can change that carrier's mass severalfold, and the other values change with the mass.", "Masses are in electron masses, at the polar phonons' energy from each band edge, and α is the Fröhlich coupling. The model leaves out short-range forces, which can trap a carrier whatever its α.", "The remaining notes are on the crystal's structure and ground state.", "The gap in r²SCAN+rVV10 is typically 20 to 30% too narrow, by our tests.", "With spin–orbit coupling a gap in r²SCAN+rVV10 is usually too narrow, so it needn't be nearer the real one than the gap without."], "caution": "Some of these results are doubtful; see the notes after them.", "values": {"electron_frohlich_coupling": 1.92, "electron_polaron_binding_meV": 37, "electron_polaron_mass_m_e": 0.6, "hole_frohlich_coupling": 2.93, "hole_polaron_binding_meV": 58, "hole_polaron_mass_m_e": null, "mean_longitudinal_polar_phonon_meV": 19}, "structure": {"cell": {"a": 8.009, "b": 4.632, "c": 14.987}, "sites": [["Ba", "4c", 0.1248, 0.25, 0.1408], ["Mg", "4c", 0.4112, 0.25, 0.8927], ["Te", "4c", 0.1259, 0.25, 0.7535], ["Te", "4c", 0.2201, 0.25, 0.4765]], "relaxed_in": "r²SCAN+rVV10", "starting_structure": "a calculated one from the Alexandria database"}, "ground_state": {"method": "r²SCAN+rVV10", "program": "dft", "energy_above_hull_meV_per_atom": 37, "magnetic_order": "none"}, "notes_on_the_results": {"notes": ["ε∞ is 6.18 and ε₀ is 19.2, and 1/ε∞ − 1/ε₀, as a mean over directions, is 0.107. The longitudinal polar modes that screen most lie between 10 and 35 meV. One mean stands for them only roughly.", "Electrons, at Γ: the conductivity mass is 0.41, and α uses ⟨√m⟩² = 0.42. Summed over the polar modes, α is 1.92, and with a mean phonon of 19 meV the length √(ħ/2mω) is 22.1 Å. The polaron is bound by 36.7 meV, and its mass is 0.60.", "Holes, at Γ: the conductivity mass is 0.55, and α uses ⟨√m⟩² = 0.99, over 2 bands. Summed over the polar modes, α is 2.93, and with a mean phonon of 19 meV the length √(ħ/2mω) is 14.3 Å. The polaron is bound by 57.5 meV, and its mass is 3.5. With the band's anisotropy, the coupling is taken to add to the polaron's mass as α = 5.89 would in a round band. The bands' mixing, which is left out, would make the polaron heavier. By direction and band, the masses run from about 0.16 to 20 or more, so one mass stands for them only roughly. The polaron's mass counts as no value, since at so strong a coupling it rises steeply with any error in α, and the carrier may trap itself."]}, "run_times": {"this_property": ["r²SCAN+rVV10 finite-difference Γ-point phonons with their ground state (16 atoms, 30 k-points): 72 s on 16 vCPUs (AMD EPYC).", "r²SCAN DFPT permittivity and Born charges with their ground state (16 atoms, 30 k-points, further k-points of its own for the field's response): 3.6 min on 4 vCPUs (AMD EPYC 9R45).", "r²SCAN+rVV10 single point with band energies (16 atoms, 24 k-points, bands at 56 k-points): 16 s on 16 vCPUs (AMD EPYC).", "Together these used 38 vCPU-minutes."]}}